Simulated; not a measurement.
{"formula": "Ba4Ir3TaO12", "space_group": "R-3m", "property": "surface energy and band edges", "of": {"face": "(0 1 -1 2)", "termination": "Ba, with O at 0.11 Å beneath it as cut"}, "method": {"name": "r²SCAN on a slab, with HSE06 for the band edges that are marked so", "program": "dft", "known_error": "In our tests on ten faces, ionisation energies were on average 0.4 eV off in HSE06 and 0.8 in r²SCAN, and up to 1.1 and 1.7 too low (MgO), and seven faces' affinities 0.3 and 0.4 eV off on average, and up to 0.9 and 1.2; the surface energy is untested."}, "notes": ["The cut breaks 27.4 Ba–O (2.77 to 3.02 Å) and 3.4 Ir–O (2.05 Å) bonds per nm², for the two new faces together.", "The slab is bare and stoichiometric. A learned potential (PET-OMat) chose its cut and starting positions, from which r²SCAN relaxed it, with its middle held. A reconstruction may have been missed.", "The values leave out spin–orbit coupling."], "caution": "The crystal's structure or ground state is in some doubt; see the notes after the results.", "structure": {"cell": {"a": 5.784, "c": 28.613}, "sites": [["Ba", "6c", 0, 0, 0.2145], ["Ba", "6c", 0, 0, 0.3706], ["Ir", "3a", 0, 0, 0], ["Ir", "6c", 0, 0, 0.0877], ["Ta", "3b", 0, 0, 0.5], ["O", "18h", 0.1598, 0.8402, 0.9563], ["O", "18h", 0.1632, 0.8368, 0.5394]], "relaxed_in": "r²SCAN", "starting_structure": "a guess, made by putting other elements into another crystal's structure, and relaxing or resizing it with learned potentials", "slab": {"atoms": 100, "thickness_A": 23.6, "surface_cell": {"a": 5.78, "b": 10.11, "gamma": 90.0}}}, "values": {"surface_energy_J_per_m2": 1.09, "ionisation_energy_eV": 2.89, "electron_affinity_eV": 2.53, "ionisation_energy_hse06_eV": 3.66, "electron_affinity_hse06_eV": 2.37, "gap_at_face_eV": 0.36, "tensile_surface_stress_averaged_over_directions_N_per_m": 0.6, "outer_atoms_move_out_from_slab_middle_A": {"Ba": -0.27}}, "ground_state": {"method": "r²SCAN", "program": "dft", "energy_above_hull_meV_per_atom": 0, "magnetic_order": "none"}, "notes_on_the_results": {"notes": ["The band edges in HSE06 rest on its gap for the crystal, of 1.29 eV. In our tests on eight semiconductors of Ru or Ir, HSE06's gaps were 0.3 eV wider than measured on average, and r²SCAN's were the nearer in six.", "The remaining notes are on the crystal's structure and ground state.", "In r²SCAN, a gap as narrow as this crystal's is often half the real one, or less."]}, "run_times": {"this_property": ["The learned potential PET-OMat, first guess at the structure, which DFT may not use (20 atoms): 11 s on 4 vCPUs (AMD EPYC).", "The learned potential PET-OMat, screening and relaxations of candidate slabs, 4 runs: from 2.6 min (at most 200 atoms, 1 face) to 6.9 min (at most 128 atoms, 13 faces) on 16 vCPUs, summing to 19 min.", "r²SCAN relaxation in a fixed cell, 10 runs (cell with vacuum): from 68 s (60 atoms, 16 k-points, 11 steps) to 8.8 min (100 atoms, 28 k-points, 7 steps) on 16 vCPUs, summing to 29 min.", "r²SCAN single point, 19 runs: from 20 s (60 atoms, 6 k-points, cell with vacuum) to 12 min (100 atoms, 60 k-points, cell with vacuum) on 16 vCPUs, summing to 47 min.", "r²SCAN single point, 3 runs (20 atoms): from 35 s (120 k-points) to 54 s (135 k-points) on 4 vCPUs (Intel Xeon), summing to 2.1 min.", "r²SCAN single point (200 atoms, 30 k-points, cell with vacuum): 8.0 min on 32 vCPUs (Intel Xeon).", "r²SCAN single point with band energies, 2 runs (100 atoms, 15 k-points, bands at 18 k-points, cell with vacuum): 1.8 to 3.1 min each on 16 vCPUs (Intel Xeon).", "r²SCAN single point with band energies (20 atoms, 64 k-points, bands at 1 k-point): 12 s on 4 vCPUs (Intel Xeon).", "HSE06 single point, 5 runs: from 33 s (20 atoms, 64 k-points) to 7.1 min (60 atoms, 8 k-points, cell with vacuum) on 16 vCPUs, summing to 18 min.", "Together these used 36 vCPU-hours.", "These runs were for 5 cuts of its faces together."]}}